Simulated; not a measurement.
{"formula": "InAl3N4", "space_group": "Cm", "property": "point defect", "of": {"defect": "Si on Al's site", "site": ["Al", "2a", 0.4968, 0, 0.5036]}, "method": {"name": "r²SCAN supercell at one k-point, searched from several starting structures in PBEsol, corrected for its size, and set against HSE06's band edges", "program": "VASP 6.6.1, with our DFT code for the band edges and the permittivity, and pydefect 0.10.1 for the correction", "known_error": "Twenty donors' levels were 0.15 eV from measured ones on average, but the seven deeper than 0.1 eV were 0.4 off and the worst 1.4; formation energies were 0.5 eV off for Schottky and Frenkel pairs, nearly all in halides, and a like calculation of neutral oxygen vacancies was 0.8 eV off."}, "notes": ["A DX centre isn't ruled out, since the search has missed that deep state of charge −1 in other such donors. Only the nearest neighbours are listed, so longer bonds may be left out. HSE06 often makes so wide a gap too narrow, by a few tenths of an eV or, in the widest, by over 2 eV, so levels may lie further from one edge or both than is given, and one just inside the true gap may be missed. The edges' error also passes into the formation energies of charged states, and of those with a shallow or localised carrier.", "The remaining notes are on the crystal's structure and ground state.", "The gap in r²SCAN is typically 20 to 30% too narrow, by our tests."], "caution": "Some of these results are doubtful; see the notes after them.", "values": {"host_band_gap_eV": 3.5, "stable_charges": [1, 0], "transition_levels": [{"charges": "+1/0", "above_valence_band_eV": 3.46, "below_conduction_band_eV": 0.04, "kind": "shallow donor"}], "formation_energy_with_fermi_level_at_valence_band_top_eV": {"+1": -1.87, "0": 1.59}, "formation_energy_with_fermi_level_in_mid_gap_eV": -0.12, "growth_for_these_energies": {"chemical_potentials_from_elements_at_0_K_eV": {"Si": -2.73, "Al": -3.06}, "in_equilibrium_with": ["the phases into which the crystal would decompose, in its place", "elemental In", "solid AlN from the Materials Project", "solid Si₃N₄ from the Materials Project"]}}, "structure": {"cell": {"a": 11.774, "b": 3.202, "c": 5.575, "beta": 117.84}, "sites": [["In", "2a", 0, 0, 0], ["Al", "2a", 0.2443, 0, 0.5813], ["Al", "2a", 0.4968, 0, 0.5036], ["Al", "2a", 0.7546, 0, 0.0932], ["N", "2a", 0.2037, 0, 0.2049], ["N", "2a", 0.4232, 0, 0.734], ["N", "2a", 0.6861, 0, 0.6944], ["N", "2a", 0.9375, 0, 0.2983]], "relaxed_in": "r²SCAN", "starting_structure": "an ordered model of a disordered alloy, made by putting other elements into a structure from the Materials Project or the Crystallography Open Database and relaxing it with the learned potential PET-OMat"}, "ground_state": {"method": "r²SCAN", "program": "our DFT code", "energy_above_hull_meV_per_atom": 85, "magnetic_order": "none"}, "repeats": [{"of": "the study of a defect", "report": ["With r²SCAN, our DFT code recomputed the charge states that are stable or nearly so, on VASP's structures, with its own PAW files and elemental energies. The conditions of growth, the permittivity and HSE06's shift of the band edges weren't recomputed. Our DFT code's orbitals weren't examined, so VASP's runs decide which states count, and which of them move with a band edge. VASP's values are in brackets. Counting from the valence-band top, it has (+1/0) shallow, about 0.043 eV from the conduction-band bottom by a hydrogen-like model (shallow, about 0.043 eV from the conduction-band bottom by a hydrogen-like model). The defect's formation energy in mid-gap is −0.18 eV (−0.12 eV). A shallow level comes from our DFT code's own mass, but the search for a deeper state wasn't repeated.", "VASP finds no acceptor level, and the states that our DFT code repeated give none. A shallow level is a hydrogen-like estimate from our DFT code's own mass, and the search for a deeper state wasn't repeated."], "run_times": {"this_calculation": ["Our DFT code, r²SCAN single point, 2 runs (72 atoms, 1 k-point): 12 s (charged cell) and 13 s on 4 vCPUs (AMD EPYC).", "pydefect, finite-size charge corrections: 2 s on 4 vCPUs (Intel Xeon).", "Our DFT code, r²SCAN single point with band energies (8 atoms, 225 k-points, bands at 26 k-points): 8 s on 4 vCPUs (AMD EPYC).", "Together these used 2.3 vCPU-minutes."]}}], "notes_on_the_results": {"notes": ["Charges from +1 to −1 were calculated, in a supercell of 72 atoms whose images lie 9.6 Å apart. There, at one mean-value k-point, away from Γ, VASP relaxed ten defect structures with PBEsol, and then, with r²SCAN, the best at each charge that the defect held. A relaxation stops, often at its first step in the second functional, once it is predicted to gain under 4 meV more in the first or 8 meV in the second, and that gain is counted. One that runs out of steps may have up to 50 meV left. The size correction (after Kumagai and Oba) uses a static permittivity of 8.7 to 9.7 by axis. Of three sites it is on the one that is lowest at a charge of +1, by 0.23 and 0.31 eV in PBEsol. Its other charges were started only there, and on another site its levels may differ.", "Aligned by the mean electrostatic potential, HSE06's valence-band top lies 0.62 eV below r²SCAN's, and its conduction-band bottom 0.11 eV above r²SCAN's, whose gap is 2.77 eV with the supercell's settings. Unless it is said below, a deep level stays put while those edges move, so its depth changes by that edge's shift.", "The level (+1/0) is shallow: no deeper state of its electron was found by a search that began in PBEsol, and a hydrogen-like model with a calculated band mass of 0.26 free-electron masses binds it by roughly 0.043 eV.", "At a charge of +1, it has 4 N at 1.75 to 1.84 Å, where Al had 4 N at 1.85 to 1.97 Å.", "By these energies the crystal can't form from N₂ at 1000 K and 1 bar (−1.03 eV for N), so, of the growths that its competing phases allow, the one that needs the least of that gas is taken, whether or not it is the best. These energies put the crystal 85 meV per atom above its competing phases of other formulas, so it is taken as level with them, which narrows the chemical potentials' range or fixes them.", "With the Fermi level less than 1.87 eV above the valence-band top its energy is below zero, so it would form until it had pushed the Fermi level back. No growth is in equilibrium with so unstable a crystal. Its own atoms' chemical potentials are on average 0.08 eV higher than those that are used, and one element's may be several times that, which would shift the formation energies, but not the levels."]}, "run_times": {"this_property": ["Our DFT code, r²SCAN single point (8 atoms, 96 k-points): 5 s on 4 vCPUs (AMD EPYC).", "Our DFT code, HSE06 single point with band energies (8 atoms, 108 k-points, bands at 1 k-point): 18 s on 16 vCPUs (AMD EPYC).", "Our DFT code, r²SCAN single point with band energies (8 atoms, 225 k-points, bands at 4 k-points): 6 s on 4 vCPUs (AMD EPYC).", "Our DFT code, r²SCAN DFPT Γ-point phonons, permittivity and Born charges with their ground state (8 atoms, 160 k-points, further k-points of its own for the field's response): 17 s on 16 vCPUs (AMD EPYC).", "pydefect, finite-size charge corrections, 9 runs: 2 s each on 4 vCPUs (Intel Xeon), summing to 18 s.", "Its runs, timed or not, include those on the perfect crystal, and any on an element, but not those behind its hull of competing phases."]}}